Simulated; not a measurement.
{"formula": "SrLa2Fe2O7", "space_group": "I4mm", "property": "effective masses", "method": {"name": "r²SCAN+U without spin–orbit coupling or phonons, as the bare bands' conductivity masses, averaged over each edge's carriers at 300 K", "program": "The DFT code and BoltzTraP2 26.3.1"}, "notes": ["A carrier's mass is the harmonic mean over directions.", "The distance to the next band is the least at one k-point, among the states within 0.1 eV of the edge.", "The moments are held in their order, which a real crystal may have lost at 300 K. Another order, even of nearly the same energy, can halve or double a heavy mass.", "Values are capped at 50 mₑ. A heavier mass is only rough, and the interpolation's noise can make it far too light.", "These masses can depend strongly on the U, and with the same U two codes differed by a quarter in one of our tests. Real carriers in such a crystal may hop as small polarons, which are left out.", "The remaining notes are on the crystal's structure and ground state.", "In our tests on oxides, the gap in r²SCAN with a U missed measured ones by 0.5 eV on average, and was about as often too wide as too narrow.", "r²SCAN+U can choose the wrong magnetic order, or give one to a crystal that really has none."], "caution": "Some of these results are doubtful; see the notes after them.", "structure": {"cell": {"a": 3.905, "c": 20.406}, "sites": [["Sr", "2a", 0, 0, 0], ["La", "2a", 0, 0, 0.177], ["La", "2a", 0, 0, 0.3654], ["Fe", "2a", 0, 0, 0.5821], ["Fe", "2a", 0, 0, 0.7787], ["O", "2a", 0, 0, 0.4805], ["O", "2a", 0, 0, 0.683], ["O", "2a", 0, 0, 0.882], ["O", "4b", 0, 0.5, 0.0903], ["O", "4b", 0, 0.5, 0.2815]], "relaxed_in": "r²SCAN+U (U = 2.5 eV on Fe)", "starting_structure": "a calculated one from the Materials Project"}, "values": {"electron_mass_mₑ": 18, "electron_masses_by_direction_mₑ": {"in the ab plane": 19, "along c": 16}, "electron_density_of_states_mass_mₑ": 19, "effective_density_of_conduction_states_at_300_K_per_cm3": 2.1e+21, "distance_to_the_next_conduction_band_of_its_spin_eV": 0.0, "hole_mass_mₑ": 0.93, "hole_masses_by_direction_mₑ": {"in the ab plane": 0.62, "along c": "over 50"}, "hole_density_of_states_mass_mₑ": 4.0, "effective_density_of_valence_states_at_300_K_per_cm3": 2e+20, "distance_to_the_next_valence_band_of_its_spin_eV": 0.01}, "ground_state": {"method": "r²SCAN+U", "program": "dft", "energy_above_hull_meV_per_atom": 31, "magnetic_order": "antiferromagnetic"}, "notes_on_the_results": {"notes": ["Holes: 0.62 mₑ in the ab plane and 330 along c, with a harmonic mean of 0.93. Their density-of-states mass, with all bands and valleys, is 4.02 mₑ. At the edge's own wavevector, the next band of its spin lies 0.01 eV lower. Among the states within 0.1 eV of the edge, that vertical distance is no smaller.", "The magnetic cell is twice as large as the crystal's primitive cell. That folds the bands, so the next band can be the same one, brought from another wavevector."], "on_the_method": {"known_error": "We have no test on magnets or on bands as narrow as its electrons', whose masses depend strongly on the functional and the U, and whose real carriers often hop as small polarons."}}, "run_times": {"this_property": ["r²SCAN+U single point with band energies, 7 runs (24 atoms, 128 k-points, spin-polarised): from 42 s (bands at 2 k-points) to 3.2 min (bands at 320 k-points) on 16 vCPUs (AMD EPYC), summing to 13 min.", "BoltzTraP2, band interpolation and Boltzmann transport (24 atoms, 22 bands, 532 irreducible k-points): 20 s on 4 vCPUs (Intel Xeon).", "Together these used 3.6 vCPU-hours."]}}